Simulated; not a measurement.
{"material": "amorphous Si₃₄Te₆₆", "family": "selector and phase-change alloys", "design": {"base": "Te", "second": "Si", "second_percent": 34, "third": null, "third_percent": 0, "fourth": null, "fourth_percent": 0}, "nominal_atomic_percent": {"Si": 34.0, "Te": 66.0}, "method": "One cell of this glass, which learned potentials quenched from the melt and DFT then relaxed. One cell's values scatter about the glass's. The melts were cooled under a load, which was chosen to bring six trial glasses near their measured densities. So fast a quench leaves more disorder than a real glass has, and the composition may really crystallise or unmix. VASP then calculated the cells in r²SCAN+rVV10 at one k-point, without spin. A cell counts as relaxed if no force is over 0.15 eV/Å. A learned potential proposes how the ions follow a strain or a field, and directions in which it slides are pinned. That can leave one cell's modulus a fifth too high. The moduli are Voigt's averages, an upper bound. Neighbours are counted within 0.4 Å of the sum of their covalent radii but not across four-membered rings, and their means are over the atoms. The mean bond length averages each kind of bond's median. The formation energy is from the elements' crystals and molecules, whose runs had their own cutoff and k-meshes, with no correction. The electrons' responses are plain r²SCAN's. The spectrum is of independent electrons on a finer mesh, with the empty bands raised by HSE06's shift. Tauc's line is fitted where α is 100,000 to 400,000 per cm. The index is at 1550 nm, from that spectrum alone. The index leaves out the defects' absorption, below the Tauc gap or under 0.25 eV in r²SCAN. A nearly gapless cell's index can be a fifth from the others'.", "check_against_measurements": {"summary": "Against measurements on chalcogenide films and glasses, this method's mean error, and its root-mean-square error in a change, were: density 3% low and 4% (32 cases, and 1 with no value); Young's modulus 14% low and 20% (32 cases); index 7% high and 11% (18 cases); dielectric constant κ 4% high and 24% (8 cases, and 2 with no value); Tauc gap 22% low and 29% (27 cases). Over amorphous materials of all sorts, they were 1% high and 2% for 50 bond lengths, and 1% high and 13% for 53 coordination numbers. Between like materials the Tauc gap did no better than predicting no change. There were too few cases to judge dielectric constant κ. No formation energy or thermal conductivity was compared.", "properties": {"density": {"bar": "met", "least_change_taken_as_resolved": "10%"}, "Young's modulus": {"bar": "missed, with an error in a change of 20%, against a bar of 13% and 44% for predicting no change", "least_change_taken_as_resolved": "22%"}, "refractive index": {"bar": "missed, with an error in a change of 11%, against a bar of 3.5% and 22% for predicting no change", "least_change_taken_as_resolved": "13%"}, "mean bond length": {"bar": "missed, with an error in a change of 2.7% among films, against a bar of 2% and 22% for predicting no change", "least_change_taken_as_resolved": "4%"}, "mean coordination number": {"bar": "missed, with an error in a change of 13% (15% among films), against a bar of 10% and 69% for predicting no change", "least_change_taken_as_resolved": "17%"}}, "failed": {"Tauc gap, between like materials": "an error in a change of 29%, against a bar of 9% and 24% for predicting no change"}}, "atoms_in_the_cell": {"Si": 34, "Te": 66}, "density_g_per_cm3": 4.366, "youngs_modulus_gpa": 17.638, "mean_coordination": 2.68, "mean_bond_length_angstrom": 2.537, "formation_energy_ev_per_atom": 0.025, "static_dielectric_constant": 9.995, "refractive_index": 2.907, "tauc_gap_ev": 1.17, "bulk_modulus_gpa": 12.26, "shear_modulus_gpa": 6.998, "electronic_dielectric_constant": 8.007, "hse06_gap_between_levels_at_gamma_ev": 1.332, "failures": [], "structure_from_the_learned_potential": {"cubic_cell_side_angstrom": 15.221, "positions_angstrom": {"Si": [[0.645, 1.26, 10.906], [10.025, 9.147, 2.682], [6.166, 1.124, 6.99], [1.113, 6.139, 1.933], [9.886, 7.343, 10.997], [14.34, 14.083, 7.922], [7.106, 12.763, 7.453], [14.078, 0.072, 9.919], [7.233, 14.987, 12.929], [0.156, 13.037, 4.685], [6.425, 7.746, 3.324], [7.734, 12.347, 0.098], [2.091, 9.053, 13.784], [7.151, 11.768, 10.792], [9.439, 12.15, 1.721], [0.97, 11.43, 6.202], [13.873, 14.737, 13.504], [15.205, 8.683, 14.722], [13.351, 2.38, 0.242], [13.949, 6.804, 10.177], [7.48, 9.922, 12.271], [2.774, 9.092, 5.104], [3.167, 9.31, 2.784], [1.823, 10.957, 1.752], [11.567, 2.26, 7.684], [14.722, 8.869, 10.996], [9.24, 2.83, 5.664], [6.299, 0.652, 14.909], [3.168, 7.237, 1.655], [3.349, 2.839, 9.032], [0.437, 3.564, 10.4], [0.128, 4.064, 8.107], [0.646, 0.75, 13.239], [12.72, 14.184, 2.012]], "Te": [[3.969, 7.2, 6.31], [8.433, 7.392, 1.83], [11.516, 6.224, 14.324], [9.175, 13.457, 13.522], [0.437, 2.929, 14.501], [14.8, 6.267, 15.18], [6.362, 13.326, 5.121], [10.197, 14.536, 2.084], [13.552, 9.639, 13.095], [8.466, 1.655, 11.755], [4.955, 5.782, 2.653], [13.8, 12.989, 0.071], [6.556, 10.239, 14.582], [5.999, 13.873, 1.187], [9.77, 5.237, 12.358], [2.234, 3.452, 6.853], [13.645, 1.262, 2.522], [5.599, 11.24, 8.853], [11.92, 1.413, 10.002], [10.764, 0.813, 5.786], [4.272, 14.885, 6.137], [11.079, 10.466, 0.8], [9.213, 11.402, 7.462], [13.002, 12.568, 3.939], [2.812, 0.491, 9.841], [6.487, 3.491, 11.78], [0.342, 5.873, 4.292], [10.553, 6.562, 5.626], [5.577, 13.511, 11.776], [2.026, 8.953, 11.255], [1.223, 3.744, 2.612], [13.857, 4.791, 11.668], [1.792, 13.289, 2.755], [7.88, 7.407, 9.467], [3.723, 7.234, 14.402], [11.989, 1.148, 13.777], [5.773, 3.178, 8.493], [9.936, 9.341, 12.512], [6.492, 4.315, 14.586], [4.117, 1.904, 14.643], [13.569, 13.324, 11.457], [11.734, 4.191, 0.984], [0.666, 12.051, 8.697], [8.918, 11.053, 3.953], [13.556, 3.255, 6.526], [7.989, 2.34, 0.535], [13.693, 10.271, 9.103], [6.681, 7.692, 5.863], [11.689, 7.502, 9.178], [6.181, 7.846, 11.586], [2.754, 4.489, 10.839], [2.671, 11.351, 14.625], [9.568, 4.617, 3.922], [2.642, 14.755, 14.142], [9.509, 12.41, 10.041], [5.537, 10.073, 2.816], [14.851, 9.699, 1.771], [11.992, 8.063, 3.83], [0.186, 6.586, 8.159], [7.67, 15.005, 8.491], [9.539, 3.8, 7.995], [0.461, 15.145, 6.025], [6.971, 2.154, 4.842], [3.444, 11.357, 5.983], [0.277, 9.115, 5.581], [12.166, 13.178, 7.471]]}}, "structure_relaxed_by_dft": {"cubic_cell_side_angstrom": 15.278, "positions_angstrom": {"Si": [[0.66, 1.327, 10.992], [10.115, 9.112, 2.528], [6.278, 1.045, 7.064], [1.112, 6.242, 1.924], [9.87, 7.342, 11.072], [14.432, 14.191, 7.931], [7.233, 12.749, 7.513], [14.194, 0.117, 9.958], [7.216, 14.999, 12.991], [0.199, 13.091, 4.685], [6.492, 7.847, 3.253], [7.703, 12.372, 0.17], [1.987, 9.15, 13.81], [7.167, 11.729, 10.872], [9.449, 12.181, 1.761], [0.999, 11.47, 6.194], [13.979, 14.837, 13.563], [15.166, 8.761, 14.754], [13.394, 2.411, 0.268], [13.943, 6.839, 10.203], [7.415, 9.901, 12.388], [2.828, 9.101, 5.041], [3.217, 9.389, 2.742], [1.834, 11.011, 1.742], [11.602, 2.24, 7.771], [14.672, 8.917, 11.031], [9.3, 2.873, 5.656], [6.307, 0.649, 14.964], [3.168, 7.338, 1.61], [3.399, 2.867, 9.083], [0.494, 3.617, 10.47], [0.147, 4.078, 8.189], [0.67, 0.826, 13.324], [12.772, 14.243, 1.994]], "Te": [[4.036, 7.189, 6.201], [8.449, 7.395, 1.705], [11.425, 6.239, 14.494], [9.134, 13.485, 13.661], [0.392, 3.019, 14.546], [14.813, 6.333, 15.249], [6.483, 13.319, 5.176], [10.236, 14.561, 2.114], [13.47, 9.664, 13.127], [8.488, 1.59, 11.8], [4.988, 5.911, 2.579], [13.874, 13.067, 0.056], [6.518, 10.257, 14.719], [5.989, 13.938, 1.217], [9.845, 5.206, 12.402], [2.269, 3.543, 6.92], [13.681, 1.265, 2.535], [5.679, 11.212, 8.878], [11.944, 1.313, 10.061], [10.797, 0.823, 5.837], [4.398, 14.854, 6.198], [11.132, 10.601, 0.737], [9.356, 11.385, 7.583], [13.093, 12.682, 3.961], [2.833, 0.548, 9.932], [6.509, 3.433, 11.86], [0.263, 5.973, 4.269], [10.605, 6.614, 5.466], [5.595, 13.528, 11.773], [1.905, 9.139, 11.283], [1.195, 3.836, 2.612], [13.913, 4.798, 11.685], [1.8, 13.353, 2.733], [7.842, 7.411, 9.571], [3.619, 7.313, 14.389], [12.061, 1.157, 13.85], [5.822, 3.125, 8.526], [9.853, 9.264, 12.686], [6.61, 4.315, 14.641], [4.161, 1.993, 14.798], [13.763, 13.419, 11.51], [11.757, 4.187, 1.062], [0.606, 12.086, 8.685], [9.038, 10.933, 3.938], [13.732, 2.981, 6.673], [8.062, 2.304, 0.504], [13.657, 10.278, 9.076], [6.728, 7.789, 5.802], [11.675, 7.598, 9.245], [6.152, 7.796, 11.709], [2.82, 4.549, 10.885], [2.608, 11.448, 14.648], [9.369, 4.7, 3.898], [2.659, 14.903, 14.285], [9.552, 12.378, 10.163], [5.579, 10.202, 2.854], [14.907, 9.764, 1.771], [12.082, 7.948, 3.585], [0.074, 6.604, 8.147], [7.789, 14.986, 8.568], [9.645, 3.866, 7.989], [0.624, 15.159, 6.071], [7.018, 2.121, 4.918], [3.486, 11.36, 5.957], [0.344, 9.13, 5.566], [12.225, 13.341, 7.501]]}}, "run_times": ["melt and quench on a learned NEP in LAMMPS, and an anneal on PET-MAD-S 1.6, 6 runs (100 atoms): 992 to 1,438 s each on 4 vCPUs (AMD EPYC).", "r²SCAN+rVV10 relaxation in VASP, 6 runs (100 atoms): 661 to 2,098 s each on 16 vCPUs (AMD EPYC, Intel Xeon).", "r²SCAN response to a field in VASP, 4 runs (100 atoms): 1,040 to 3,485 s each on 16 vCPUs (AMD EPYC, Intel Xeon).", "r²SCAN+rVV10 force constants in VASP, 4 runs (100 atoms): 729 to 1,622 s each on 16 vCPUs (AMD EPYC, Intel Xeon).", "r²SCAN+rVV10 elastic constants in VASP, 6 runs (100 atoms): 827 to 1,569 s each on 16 vCPUs (AMD EPYC, Intel Xeon).", "HSE06 levels in VASP, 4 runs (100 atoms): 139 to 400 s each on 16 vCPUs (AMD EPYC, Intel Xeon).", "r²SCAN optical spectrum in VASP, 4 runs (100 atoms): 424 to 1,077 s each on 16 vCPUs (AMD EPYC, Intel Xeon)."]}